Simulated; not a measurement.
{"series": "Responses to fields and strains: Wurtzites with 4 Y on cation sites, in a cell of 48 formula units, as a film at +2% strain", "what_changes": "the host", "about": "These values are gathered from the members' own records, and the series may have further members that aren't given here. A pair of members is compared in the methods that have both. The methods disagree on it if two put it in opposite orders, each by more than any stated margin, and it's otherwise too close to tell if one is within that margin. Signs are counted likewise. A percentage is null where the mean size is within the margin. Agreement between methods doesn't show that they're right.", "quantities": [{"quantity": "the wurtzite phase's static permittivity along c", "methods_and_checks": [{"for": ["AlN", "Al0.75Sc0.25N", "Al0.67Sc0.33N"], "about": "DFT, for one domain at 0 K, from structures that the learned potential PET-MAD proposed. Each functional has its own relaxations. Against measurements, the static permittivity of stress-free cells in r²SCAN+rVV10 had errors of −35 to +15% (9 values) in AlN and its alloys."}, {"for": ["GaN"], "about": "DFT, for one domain at 0 K, from structures that the learned potential PET-MAD proposed. Each functional has its own relaxations. Against measurements, the static permittivity of stress-free cells in r²SCAN+rVV10 had errors of +0 to +1% (2 values) in GaN."}], "members": [{"member": "AlN", "r²SCAN+rVV10": 10.77, "r²SCAN": 10.79, "PBEsol": 11.62, "LDA": 11.32}, {"member": "GaN", "r²SCAN+rVV10": 12.04, "r²SCAN": 12.12, "PBEsol": 12.85, "LDA": 12.34}, {"member": "Al0.75Sc0.25N", "r²SCAN+rVV10": 14.84, "r²SCAN": 14.86, "PBEsol": 16.17, "LDA": 15.91}, {"member": "Al0.67Sc0.33N", "r²SCAN+rVV10": 16.05, "r²SCAN": 15.92, "PBEsol": 17.81, "LDA": 17.76}], "agreement": {"margin": 0.05, "all methods": {"on_each_member's_sign": {"agree": 4, "disagree": 0}, "on_each_pair's_order": {"agree": 6, "disagree": 0}}, "r²SCAN against r²SCAN+rVV10": {"on_each_member's_sign": {"agree": 4, "disagree": 0}, "on_each_pair's_order": {"agree": 6, "disagree": 0}, "mean_difference": -0.0025, "mean_absolute_difference_as_percent_of_the_mean_size": 0.5, "mean_absolute_difference_in_changes_between_members_as_percent_of_their_mean_size": 3.4}, "PBEsol against r²SCAN+rVV10": {"on_each_member's_sign": {"agree": 4, "disagree": 0}, "on_each_pair's_order": {"agree": 6, "disagree": 0}, "mean_difference": 1.19, "mean_absolute_difference_as_percent_of_the_mean_size": 8.8, "mean_absolute_difference_in_changes_between_members_as_percent_of_their_mean_size": 17.9}, "LDA against r²SCAN+rVV10": {"on_each_member's_sign": {"agree": 4, "disagree": 0}, "on_each_pair's_order": {"agree": 6, "disagree": 0}, "mean_difference": 0.908, "mean_absolute_difference_as_percent_of_the_mean_size": 6.8, "mean_absolute_difference_in_changes_between_members_as_percent_of_their_mean_size": 25.5}}}, {"quantity": "the wurtzite phase's e33, in C/m²", "methods_and_checks": [{"for": ["AlN", "Al0.75Sc0.25N", "Al0.67Sc0.33N"], "about": "DFT, for one domain at 0 K, from structures that the learned potential PET-MAD proposed. Each functional has its own relaxations. Against measurements, the constants e of stress-free cells in r²SCAN+rVV10 had errors of −13 to +24% (14 values) in AlN and its alloys."}, {"for": ["GaN"], "about": "DFT, for one domain at 0 K, from structures that the learned potential PET-MAD proposed. Each functional has its own relaxations. This quantity wasn't checked against measurements in GaN."}], "members": [{"member": "AlN", "r²SCAN+rVV10": 2.1, "r²SCAN": 2.05, "PBEsol": 2.24, "LDA": 2.31}, {"member": "GaN", "r²SCAN+rVV10": 1.41, "r²SCAN": 1.35, "PBEsol": 1.41, "LDA": 1.48}, {"member": "Al0.75Sc0.25N", "r²SCAN+rVV10": 2.92, "r²SCAN": 2.84, "PBEsol": 3.17, "LDA": 3.3}, {"member": "Al0.67Sc0.33N", "r²SCAN+rVV10": 3.32, "r²SCAN": 3.2, "PBEsol": 3.66, "LDA": 3.86}], "agreement": {"margin": 0.015, "all methods": {"on_each_member's_sign": {"agree": 4, "disagree": 0}, "on_each_pair's_order": {"agree": 6, "disagree": 0}}, "r²SCAN against r²SCAN+rVV10": {"on_each_member's_sign": {"agree": 4, "disagree": 0}, "on_each_pair's_order": {"agree": 6, "disagree": 0}, "mean_difference": -0.0775, "mean_absolute_difference_as_percent_of_the_mean_size": 3.2, "mean_absolute_difference_in_changes_between_members_as_percent_of_their_mean_size": 3.5}, "PBEsol against r²SCAN+rVV10": {"on_each_member's_sign": {"agree": 4, "disagree": 0}, "on_each_pair's_order": {"agree": 6, "disagree": 0}, "mean_difference": 0.183, "mean_absolute_difference_as_percent_of_the_mean_size": 7.5, "mean_absolute_difference_in_changes_between_members_as_percent_of_their_mean_size": 17.3}, "LDA against r²SCAN+rVV10": {"on_each_member's_sign": {"agree": 4, "disagree": 0}, "on_each_pair's_order": {"agree": 6, "disagree": 0}, "mean_difference": 0.3, "mean_absolute_difference_as_percent_of_the_mean_size": 12.3, "mean_absolute_difference_in_changes_between_members_as_percent_of_their_mean_size": 24.1}}}, {"quantity": "the wurtzite phase's d33 with its plane clamped, in pm/V", "methods_and_checks": [{"for": ["AlN", "Al0.75Sc0.25N", "Al0.67Sc0.33N"], "about": "DFT, for one domain at 0 K, from structures that the learned potential PET-MAD proposed. Each functional has its own relaxations. Against measurements, the constants d of stress-free cells in r²SCAN+rVV10 had errors of −22 to +28% (9 values) in AlN and its alloys."}, {"for": ["GaN"], "about": "DFT, for one domain at 0 K, from structures that the learned potential PET-MAD proposed. Each functional has its own relaxations. This quantity wasn't checked against measurements in GaN."}], "members": [{"member": "AlN", "r²SCAN+rVV10": 7.42, "r²SCAN": 7.21, "PBEsol": 8.77, "LDA": 8.65}, {"member": "GaN", "r²SCAN+rVV10": 4.66, "r²SCAN": 4.49, "PBEsol": 4.97, "LDA": 4.88}, {"member": "Al0.75Sc0.25N", "r²SCAN+rVV10": 15.49, "r²SCAN": 14.97, "PBEsol": 19.5, "LDA": 19.62}, {"member": "Al0.67Sc0.33N", "r²SCAN+rVV10": 21.48, "r²SCAN": 20.27, "PBEsol": 28.09, "LDA": 29.03}], "agreement": {"margin": 0.05, "all methods": {"on_each_member's_sign": {"agree": 4, "disagree": 0}, "on_each_pair's_order": {"agree": 6, "disagree": 0}}, "r²SCAN against r²SCAN+rVV10": {"on_each_member's_sign": {"agree": 4, "disagree": 0}, "on_each_pair's_order": {"agree": 6, "disagree": 0}, "mean_difference": -0.528, "mean_absolute_difference_as_percent_of_the_mean_size": 4.3, "mean_absolute_difference_in_changes_between_members_as_percent_of_their_mean_size": 5.9}, "PBEsol against r²SCAN+rVV10": {"on_each_member's_sign": {"agree": 4, "disagree": 0}, "on_each_pair's_order": {"agree": 6, "disagree": 0}, "mean_difference": 3.07, "mean_absolute_difference_as_percent_of_the_mean_size": 25.0, "mean_absolute_difference_in_changes_between_members_as_percent_of_their_mean_size": 36.8}, "LDA against r²SCAN+rVV10": {"on_each_member's_sign": {"agree": 4, "disagree": 0}, "on_each_pair's_order": {"agree": 6, "disagree": 0}, "mean_difference": 3.28, "mean_absolute_difference_as_percent_of_the_mean_size": 26.8, "mean_absolute_difference_in_changes_between_members_as_percent_of_their_mean_size": 42.5}}}, {"quantity": "the wurtzite phase's thickness coupling kt², in %", "methods_and_checks": [{"for": ["AlN", "Al0.75Sc0.25N", "Al0.67Sc0.33N"], "about": "DFT, for one domain at 0 K, from structures that the learned potential PET-MAD proposed. Each functional has its own relaxations. Against measurements, the coupling of stress-free cells in r²SCAN+rVV10 had errors of −4 to +94% (7 values) in AlN and its alloys."}, {"for": ["GaN"], "about": "DFT, for one domain at 0 K, from structures that the learned potential PET-MAD proposed. Each functional has its own relaxations. This quantity wasn't checked against measurements in GaN."}], "members": [{"member": "AlN", "r²SCAN+rVV10": 14.0, "r²SCAN": 13.4, "PBEsol": 16.0, "LDA": 16.6}, {"member": "GaN", "r²SCAN+rVV10": 5.8, "r²SCAN": 5.3, "PBEsol": 5.8, "LDA": 6.2}, {"member": "Al0.75Sc0.25N", "r²SCAN+rVV10": 25.6, "r²SCAN": 24.4, "PBEsol": 30.2, "LDA": 31.5}, {"member": "Al0.67Sc0.33N", "r²SCAN+rVV10": 33.4, "r²SCAN": 31.5, "PBEsol": 39.5, "LDA": 41.6}], "agreement": {"margin": 0.15, "all methods": {"on_each_member's_sign": {"agree": 4, "disagree": 0}, "on_each_pair's_order": {"agree": 6, "disagree": 0}}, "r²SCAN against r²SCAN+rVV10": {"on_each_member's_sign": {"agree": 4, "disagree": 0}, "on_each_pair's_order": {"agree": 6, "disagree": 0}, "mean_difference": -1.05, "mean_absolute_difference_as_percent_of_the_mean_size": 5.3, "mean_absolute_difference_in_changes_between_members_as_percent_of_their_mean_size": 5.1}, "PBEsol against r²SCAN+rVV10": {"on_each_member's_sign": {"agree": 4, "disagree": 0}, "on_each_pair's_order": {"agree": 6, "disagree": 0}, "mean_difference": 3.17, "mean_absolute_difference_as_percent_of_the_mean_size": 16.1, "mean_absolute_difference_in_changes_between_members_as_percent_of_their_mean_size": 22.1}, "LDA against r²SCAN+rVV10": {"on_each_member's_sign": {"agree": 4, "disagree": 0}, "on_each_pair's_order": {"agree": 6, "disagree": 0}, "mean_difference": 4.28, "mean_absolute_difference_as_percent_of_the_mean_size": 21.7, "mean_absolute_difference_in_changes_between_members_as_percent_of_their_mean_size": 28.3}}}, {"quantity": "the wurtzite phase's C33, in GPa", "methods_and_checks": [{"for": ["AlN", "Al0.75Sc0.25N", "Al0.67Sc0.33N"], "about": "DFT, for one domain at 0 K, from structures that the learned potential PET-MAD proposed. Each functional has its own relaxations. Against measurements, the stiffness of stress-free cells in r²SCAN+rVV10 had errors of −16 to +14% (19 values) in AlN and its alloys."}, {"for": ["GaN"], "about": "DFT, for one domain at 0 K, from structures that the learned potential PET-MAD proposed. Each functional has its own relaxations. Against measurements, the stiffness of stress-free cells in r²SCAN+rVV10 had errors of −2 to +5% (5 values) in GaN."}], "members": [{"member": "AlN", "r²SCAN+rVV10": 283.0, "r²SCAN": 284.0, "PBEsol": 255.0, "LDA": 267.0}, {"member": "GaN", "r²SCAN+rVV10": 303.0, "r²SCAN": 300.0, "PBEsol": 284.0, "LDA": 304.0}, {"member": "Al0.75Sc0.25N", "r²SCAN+rVV10": 188.0, "r²SCAN": 190.0, "PBEsol": 163.0, "LDA": 168.0}, {"member": "Al0.67Sc0.33N", "r²SCAN+rVV10": 155.0, "r²SCAN": 158.0, "PBEsol": 130.0, "LDA": 133.0}], "agreement": {"margin": 1.5, "all methods": {"on_each_member's_sign": {"agree": 4, "disagree": 0}, "on_each_pair's_order": {"agree": 6, "disagree": 0}}, "r²SCAN against r²SCAN+rVV10": {"on_each_member's_sign": {"agree": 4, "disagree": 0}, "on_each_pair's_order": {"agree": 6, "disagree": 0}, "mean_difference": 0.75, "mean_absolute_difference_as_percent_of_the_mean_size": 1.0, "mean_absolute_difference_in_changes_between_members_as_percent_of_their_mean_size": 3.5}, "PBEsol against r²SCAN+rVV10": {"on_each_member's_sign": {"agree": 4, "disagree": 0}, "on_each_pair's_order": {"agree": 6, "disagree": 0}, "mean_difference": -24.2, "mean_absolute_difference_as_percent_of_the_mean_size": 10.4, "mean_absolute_difference_in_changes_between_members_as_percent_of_their_mean_size": 5.0}, "LDA against r²SCAN+rVV10": {"on_each_member's_sign": {"agree": 4, "disagree": 0}, "on_each_pair's_order": {"agree": 6, "disagree": 0}, "mean_difference": -14.2, "mean_absolute_difference_as_percent_of_the_mean_size": 6.4, "mean_absolute_difference_in_changes_between_members_as_percent_of_their_mean_size": 13.5}}}]}